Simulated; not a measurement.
{"formula": "Na4SeO5", "space_group": "P-1", "property": "spin–orbit splittings at the band edges", "method": {"name": "r²SCAN with spin–orbit coupling", "program": "dft", "known_error": "In our tests on 11 semiconductors with no atom heavier than tellurium, r²SCAN's split-off energies were typically 5% under the measured ones (in Carrier and Wei, arXiv:cond-mat/0403409), while its gaps are usually too narrow, and its spin splittings have had only one test against measurement (Sakano et al., arXiv:1205.3005)."}, "notes": ["The bands, and so the gap, were made self-consistent with spin–orbit coupling, with no atom moved.", "The crystal has an inversion, which with time reversal keeps every level twofold, so no band's spins are split.", "Coordinates of k are in the reciprocal axes of the conventional cell.", "The remaining notes are on the crystal's structure and ground state.", "The gap in r²SCAN is typically 20 to 30% too narrow, by our tests."], "caution": "The crystal's structure or ground state is in some doubt; see the notes after the results.", "structure": {"cell": {"a": 5.561, "b": 9.82, "c": 9.828, "alpha": 113.35, "beta": 96.34, "gamma": 95.92}, "sites": [["Na", "1a", 0, 0, 0], ["Na", "1h", 0.5, 0.5, 0.5], ["Na", "2i", 0.0015, 0.3982, 0.6009], ["Na", "2i", 0.0064, 0.8083, 0.2002], ["Na", "2i", 0.2372, 0.5497, 0.9358], ["Na", "2i", 0.2482, 0.9422, 0.5432], ["Na", "2i", 0.2687, 0.3581, 0.1544], ["Na", "2i", 0.2791, 0.1643, 0.3622], ["Na", "2i", 0.4949, 0.9009, 0.0956], ["Se", "2i", 0.2139, 0.7797, 0.755], ["Se", "2i", 0.484, 0.2952, 0.7335], ["O", "2i", 0.0523, 0.3511, 0.3422], ["O", "2i", 0.1186, 0.9464, 0.7719], ["O", "2i", 0.1355, 0.7738, 0.9263], ["O", "2i", 0.208, 0.6088, 0.1907], ["O", "2i", 0.2097, 0.1906, 0.6035], ["O", "2i", 0.3257, 0.7288, 0.5839], ["O", "2i", 0.3825, 0.318, 0.8982], ["O", "2i", 0.4001, 0.8773, 0.3167], ["O", "2i", 0.412, 0.4539, 0.7081], ["O", "2i", 0.4773, 0.157, 0.1521]], "relaxed_in": "r²SCAN", "starting_structure": "a calculated one from the Materials Project"}, "values": {"r²SCAN_gap_without_the_coupling_eV": 2.11, "r²SCAN_gap_with_the_coupling_eV": 2.12, "valence_top_at": "near k = (−0.54, 0.25, 0.21)", "conduction_bottom_at": "Γ", "valence_spin_splitting_meV": 0, "valence_spin_splitting_coefficient_α_eV_Å": 0, "conduction_spin_splitting_meV": 0, "conduction_spin_splitting_coefficient_α_eV_Å": 0}, "ground_state": {"method": "r²SCAN", "program": "dft", "energy_above_hull_meV_per_atom": 0, "magnetic_order": "none"}, "notes_on_the_results": {"notes": ["Without the coupling, neither edge is a threefold level that lies clear of the other bands, so no split-off energy is given.", "The remaining notes are on the crystal's structure and ground state.", "Learned potentials relaxed some other structures of this formula and put them higher, and DFT didn't calculate them, so one may still be lower."]}, "run_times": {"this_property": ["r²SCAN+SOC single point with band energies (40 atoms, 24 k-points, with a search for the band edges over many further k-points): 39 s on 16 vCPUs (AMD EPYC)."]}}